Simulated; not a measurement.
{"formula": "CoAu2F8", "space_group": "C2/m", "property": "magnetocrystalline anisotropy and orbital moments", "method": {"name": "r²SCAN with spin–orbit coupling, by second variation with a local stand-in for r²SCAN's exchange–correlation kernel in the spins' response", "program": "dft", "known_error": "On 20 ferromagnetic metals in our tests, given their measured structures and orders, it had the measured easy direction for 15 and the anisotropy constant within a factor of two for 10, but another order can reverse its sign."}, "notes": ["These values belong to the calculated collinear order, which may well not be the real one, and another order would have others.", "The finest k-mesh has 2,304 points, with 87 empty bands and a smearing of 0.1 eV.", "An element's sites are numbered as they come in the structure.", "The remaining notes are on the crystal's structure and ground state.", "r²SCAN+U+rVV10 can choose the wrong magnetic order, or give one to a crystal that really has none."], "caution": "The crystal's structure or ground state is in some doubt; see the notes after the results.", "structure": {"cell": {"a": 10.289, "b": 6.798, "c": 4.195, "beta": 105.75}, "sites": [["Co", "2a", 0, 0, 0], ["Au", "4i", 0.3633, 0, 0.7558], ["F", "4i", 0.1079, 0, 0.7382], ["F", "4i", 0.3676, 0, 0.2625], ["F", "8j", 0.1296, 0.2111, 0.2492]], "relaxed_in": "r²SCAN+U+rVV10 (U = 2.3 eV on Co)", "starting_structure": "a calculated one from the Alexandria database"}, "values": {"anisotropy_constant_MJ_per_m3": null}, "ground_state": {"method": "r²SCAN+U+rVV10", "program": "dft", "energy_above_hull_meV_per_atom": 131, "magnetic_order": "ferromagnetic", "kind_of_order_is_decided_in_this_method": false}, "notes_on_the_results": {"notes": ["None of the figures below is given as a value, since it is an oxide or a halide that comes out as a metal, which is often false and then spoils the anisotropy.", "Spin–orbit coupling is added to the collinear state by second variation. In r²SCAN the spin moments within atomic spheres are Co 2.89, Au −0.05, F1 0.23, F3 0.04 μB. This calculation leaves out the U, so its moments and gap differ from the ground state's. The net spin moment gives μ₀M = 0.31 T.", "The easiest direction comes out as [−0.56 0 1]. Spins along b cost 1.19 meV per magnetic atom more, and along [0.34 0 1], the hardest, 1.66. The barrier between the first two is K = 1.35 MJ/m³, to within about 0.01 from the k-points and their smearing.", "Orbital moments within atomic spheres, in second variation, with the spins along [−0.56 0 1] and then along b, and positive where parallel to the atom's spin: Co 0.067 and 0.053; Au 0.037 and −0.006; F1 0.000 and 0.002; F3 0.004 and 0.001 μB.", "The remaining notes are on the crystal's structure and ground state.", "The crystal lies 131 meV per atom above another structure of this formula, one built by analogy with a form of NiAu₂F₈, in space group P2_1/c.", "The magnetic order is undecided, since the lowest states are too close to rank with confidence.", "The crystal comes out as a metal with its U, which suits insulators: a U favours moments, and an order of charges or orbitals that would open a gap can be missed."]}, "run_times": {"this_property": ["r²SCAN single point with force-theorem magnetic anisotropy, 2 runs (11 atoms, 288 k-points, spin-polarised): 43 s and 2.3 min (2,304-point k-mesh for the non-self-consistent bands) on 16 vCPUs (AMD EPYC).", "pymatgen, Ewald sums of magnetic dipoles: 1 s on 4 vCPUs (AMD EPYC).", "Together these used 49 vCPU-minutes."]}}